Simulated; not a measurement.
{"formula": "Sr3Cu2Sc2O5S2", "space_group": "I4/mmm", "property": "relaxed structure and ground state", "method": {"name": "PBE+D3", "program": "dft", "in_general": "The crystal is relaxed with density functional theory in a plane-wave PAW code, using PBE+D3, with spin. That is PBE, a GGA functional, with the D3(BJ) correction for dispersion forces. DFT starts from a learned potential's guess (PET-MAD or PET-OMat) where that lies near the starting structure, and from the starting structure too where the guess goes far. A few collinear magnetic orders are tried wherever a moment survives, and the relaxation keeps the starting symmetry unless such an order lowers it. All this is at 0 K, for perfectly ordered crystals, without zero-point energy, spin–orbit coupling or a Hubbard U."}, "structure": {"cell": {"a": 4.061, "c": 25.617}, "sites": [["Sr", "2a", 0, 0, 0], ["Sr", "4e", 0, 0, 0.1459], ["Cu", "4d", 0, 0.5, 0.25], ["Sc", "4e", 0, 0, 0.4227], ["O", "2b", 0, 0, 0.5], ["O", "8g", 0, 0.5, 0.0875], ["S", "4e", 0, 0, 0.3011]], "relaxed_in": "PBE+D3", "starting_structure": "a measured one from the Crystallography Open Database", "before_relaxation": {"space_group": "I4/mmm", "cell": {"a": 4.076, "c": 25.985}, "sites": [["Sr", "2a", 0, 0, 0], ["Sr", "4e", 0, 0, 0.1431], ["Cu", "4d", 0, 0.5, 0.25], ["Sc", "4e", 0, 0, 0.427], ["O", "2b", 0, 0, 0.5], ["O", "8g", 0, 0.5, 0.087], ["S", "4e", 0, 0, 0.305]]}}, "values": {"volume_Å3_per_atom": 15.09, "density_g_per_cm3": 4.91, "formation_energy_eV_per_atom": -2.491, "band_gap_eV": 1.92, "least_direct_gap_eV": 1.92, "magnetic_order": "none"}, "measured": ["Measured at an unlisted temperature: a = 4.076 Å and c = 25.985 Å (Otzschi et al., Journal of Low Temperature Physics 117, 729, 1999; COD 1521707). The relaxed volume is 2.1% smaller. In the measured cell, the relaxed fractional coordinates put every atom within 0.12 Å of its measured place."], "notes_on_the_results": {"notes": ["Relaxed Sr₃Cu₂Sc₂O₅S₂: space group I4/mmm, 14 atoms in the primitive cell, 15.09 Å³ per atom, 4.91 g/cm³", "Neighbours: Sr1 has 12 O (4 at 2.87 and 8 at 3.02 Å) [SrO₁₂ cuboctahedron]. Sr2 has 4 O at 2.52 Å and 4 S at 3.18 Å. Cu has 4 S at 2.42 Å and 4 Cu at 2.87 Å [CuS₄ tetrahedron, angles 107 to 114°]. Sc has 5 O (1 at 1.98 and 4 at 2.05 Å) and 1 S at 3.11 Å. O1 has 2 Sc at 1.98 Å (180° apart) and 4 Sr at 2.87 Å. O2 has 2 Sc at 2.05 Å (165° apart) and 4 Sr (2 at 2.52 and 2 at 3.02 Å). S has 4 Cu at 2.42 Å, 1 Sc at 3.11 Å and 4 Sr at 3.18 Å. The shortest Sr–Cu distance is 3.35 Å, Sr–Sc 3.37 Å, Sr–Sr 3.74 Å and Sc–Sc 3.96 Å.", "Formation energy: −2.491 eV per atom, from fcc Sr (space group Fm-3m), fcc Cu (space group Fm-3m), hcp Sc (space group P6_3/mmc), O₂ molecules and orthorhombic S₈ (space group Fddd).", "Magnetism: no moments survive from a start with parallel spins.", "Band gap (PBE+D3): 1.92 eV, direct, at Γ."]}, "run_times": {"this_calculation": ["PBE+D3 single point, 2 runs (14 atoms): 9 s (49 k-points, spin-polarised) and 11 s (243 k-points) on 4 vCPUs (Intel Xeon).", "PBE+D3 relaxation (14 atoms, 49 k-points, 6 steps): 6 s on 4 vCPUs (AMD EPYC).", "PBE+D3 single point with band energies, 2 runs (14 atoms, 49 k-points): 7 s (bands at 3 k-points) and 13 s (bands at 44 k-points) on 4 vCPUs (Intel Xeon).", "s-dftd3, D3 dispersion energies at several volumes (14 atoms): 1 s on 4 vCPUs (Intel Xeon).", "Together these used 3.1 vCPU-minutes."]}}